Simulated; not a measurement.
{"step": "Al(CH3CH(CH2)CH3)2(Cp)* → Al(CH3CH(CH2)CH3)2* + (Cp)*", "abbreviations": {"CH3CH(CH2)CH3": "isobutyl, C4H9", "Cp": "cyclopentadienyl, C5H5"}, "face": "η₂-CuAl(001)", "about": "Part of a network of reactions for the thermal atomic layer deposition of CuAl on itself. The slab was cut from the crystal at rev-vdW-DF2's lattice (a = 12.064, b = 4.085, c = 6.914 Å), and is 11.3 Å thick, with its lowest 70% of atoms held and Al and Cu outermost. That cell is monoclinic, with β = 124.9°. In rev-vdW-DF2 it had the lowest surface energy of 43 endings of 6 low-index faces that aren't polar, each in its smallest cell, at chemical potentials midway between those of the film's equilibria with its two neighbouring solids. In rev-vdW-DF2's tests of this slab with Cl, CO and an adatom, a finer k-mesh than the energies' moved an energy of adsorption by up to 0.02 eV (1.6%), a wider cell (where the site was the same) by 0.01 eV (1.1%), and more held layers by 0.05 eV (3.6%), where the percentages are of those energies' mean size. The film is taken to be this form of the crystal, though it may grow in another, or be amorphous.", "method": "Plane-wave PAW DFT in our DFT code. rev-vdW-DF2 made the structures and vibrations, from starts that learned potentials proposed, and r²SCAN+rVV10, optB88-vdW and RPBE are single points on those structures. optB88-vdW is close kin to rev-vdW-DF2, so their agreement shows little, and RPBE has no dispersion, so it binds large fragments too weakly. A star marks what is adsorbed. Each fragment is alone in its cell on a clean face, where a film that grows is crowded and rough. Energies are electronic, with no zero-point energy unless they say so. The slab is Al72Cu66, with its lowest 96 atoms held, in a cell of 1.48 nm² by 30 Å, with a dipole correction. Its k-mesh is 2×2 shifted for structures and 3×3 shifted for energies, which are extrapolated from a Gaussian smearing of 0.2 eV. Each energy had a search for lower electronic states. rev-vdW-DF2's also tested for a magnet, and the other methods have spin only where it found one. Wavenumbers are with the slab held still, so by the reduced mass the stretch of a bond to one of its atoms is too low, by up to about half where that atom is much the lighter. Reactants and products are each at their lowest found, and apart, from runs that aren't among those timed here. Free molecules and solids were relaxed in rev-vdW-DF2 too, in cells and meshes of their own, and each method has one cutoff for them and the slab. Atoms count as bonded within 1.22 times the sum of their covalent radii plus 0.1 Å, and hollows of different stacking aren't told apart.", "search": "The learned potential PET-MAD began 32 scans, and refined the lowest, which it also tried at 24 other places. Another learned potential climbed from 32 copies of the lowest tops. DFT tried 3 of the lowest paths, and a lower one may exist. Moves between sites and conformers are taken to be faster than the step. One calculator jumped between all these structures, which is the likely cause of any warning on its trajectory's energy.", "known_errors": ["Against 15 barriers of small molecules on Ru, Rh, Ir and NiAl, derived from measurements (three are those of functionals that match molecular beams, one of them RPBE), the mean absolute error was 0.41 eV (46% of the mean size) in rev-vdW-DF2, 0.50 (55%) in r²SCAN+rVV10, 0.35 (39%) in optB88-vdW and 0.16 (18%) in RPBE. On average rev-vdW-DF2 put the 7 from the gas 0.56 eV (77%) too low, the 5 splittings on the surface 0.29 eV (31%) too low and the 3 recombinations 0.28 eV (22%) too high. In rev-vdW-DF2, 29 differences between them of over 0.2 eV (0.87 on average) were 58% off, and 86% had the right sign. So rev-vdW-DF2 missed our pass mark (0.2 eV and 25%, with differences under 50% off and 85% right in sign). RPBE met it. Trends between faces are barely tested. No measured case had a halogen, a precursor or a large ligand, or was on Mo or a silicide.", "In all 26 whole reactions that were checked against tabulated enthalpies (of metal halides, carbonyls and RuO₄), all four methods put the way from the gaseous precursor to the film too far uphill, by a mean 1.6 to 1.9 eV a molecule (47% to 57% of the mean size). Their spread doesn't show this error, and how it's shared among the steps is unknown.", "A random 162 steps were searched again on PET-MAD alone, about three times as hard and from another seed. In rev-vdW-DF2 its top was over 0.1 eV lower (about 14% of a typical barrier) in 24, and that much higher in 11. Only 10 of the lower ones were converged saddles that lead to the products, and those were at most 0.5 eV lower.", "As a test of the program alone, VASP made r²SCAN+rVV10 single points on the same structures for 1099 steps of smaller fragments without spin. Its barriers differed from our DFT code's by a mean 0.004 eV (0.6% of their mean size), and by at most 0.03."], "outcome": "The top is a saddle that was converged on DFT's forces, with a negative curvature along its mode. DFT relaxations from its two sides gave the structures before and after it. Those could stop at 0.05 eV/Å, so either may be a shelf and no true minimum.", "top_above_the_reactants_eV": {"rev-vdW-DF2": 0.29, "r²SCAN+rVV10": 0.3, "optB88-vdW": 0.3, "RPBE": -0.01, "range": "0.31 eV, 138% of their mean size (0.01 eV without RPBE)"}, "top_above_the_free_molecule_eV": {"rev-vdW-DF2": -1.47, "r²SCAN+rVV10": -1.51, "optB88-vdW": -1.64, "RPBE": 0.44, "range": "2.08 eV, 164% of their mean size (0.17 eV without RPBE)", "signs": "differ, but only by RPBE's"}, "reaction_energy_eV": {"rev-vdW-DF2": -0.32, "r²SCAN+rVV10": -0.33, "optB88-vdW": -0.26, "RPBE": -0.67, "range": "0.41 eV, 104% of their mean size (0.07 eV without RPBE)", "signs": "agree"}, "rates": {"about": "By transition-state theory, at kT/h over the highest in free energy of the top and the two sides, with no tunnelling, diffusion or count of equivalent paths. Where two fragments meet, a constant is per site, and is to be multiplied by both coverages. The adsorbate's atoms vibrate harmonically on a rigid slab, with imaginary modes and those under 50 cm⁻¹ raised to that, which understates the entropy of what is loosely bound.", "°C": [200, 300, 400], "forward": {"rev-vdW-DF2_zero_point_change_to_the_top_eV": 0.03, "rev-vdW-DF2_prefactor_over_the_top_at_300_°C_per_s": "1.4e+14", "log10_rate_constant_per_s": {"rev-vdW-DF2": [10.7, 11.4, 11.8], "r²SCAN+rVV10": [10.6, 11.3, 11.8], "optB88-vdW": [10.6, 11.3, 11.7], "RPBE": [13.0, 13.1, 13.1], "range": [2.4, 1.8, 1.4], "range_without_RPBE": [0.1, 0.1, 0.1]}}, "backward": {"rev-vdW-DF2_zero_point_change_to_the_top_eV": 0.0, "rev-vdW-DF2_prefactor_over_the_top_at_300_°C_per_s": "2.7e+12", "log10_rate_constant_per_s": {"rev-vdW-DF2": [6.0, 7.1, 7.9], "r²SCAN+rVV10": [5.8, 7.0, 7.8], "optB88-vdW": [6.5, 7.5, 8.3], "RPBE": [4.6, 5.8, 6.6], "range": [1.9, 1.7, 1.7], "range_without_RPBE": [0.7, 0.5, 0.5]}}, "from_the_gas": {"about": "Of an ideal gas that is trapped at every collision, and then either leaves or takes this step, on 15 sites a nm².", "collisions_per_site_and_s_at_10_Pa": [5600.0, 5100.0, 4700.0], "log10_chance_per_collision": {"rev-vdW-DF2": [0.0, 0.0, 0.0], "r²SCAN+rVV10": [0.0, 0.0, 0.0], "optB88-vdW": [0.0, 0.0, 0.0], "RPBE": [-12.4, -11.5, -10.8], "range": [12.4, 11.5, 10.8], "range_without_RPBE": [0.0, 0.0, 0.0]}}}, "in_rev-vdW-DF2": {"apart": {"Al(CH3CH(CH2)CH3)2(Cp)*": "Al to 1 Al and 1 Cu; C to 1 Al (×5)", "Al(CH3CH(CH2)CH3)2*": "Al to 3 Al and 2 Cu; C to 1 Al", "(Cp)*": "C to 1 Al"}, "along_the_path": {"before": {"eV_against_the_top_on_the_structures_mesh": -0.17, "parting_Al1–C34_Å": 2.22, "bonded": "Al to 1 Al and 1 Cu; C to 1 Al (×2); H to 1 Al"}, "top": {"eV_against_the_top_on_the_structures_mesh": 0.0, "parting_Al1–C34_Å": 2.74, "bonded": "Al to 1 Al and 1 Cu; C to 1 Al"}, "after": {"eV_against_the_top_on_the_structures_mesh": -0.41, "parting_Al1–C34_Å": 4.25, "bonded": "Al to 3 Al and 2 Cu; C to 1 Al (×3)"}}, "at_the_top": {"bonds_to_the_slab_Å": {"Al1–Cu(s)": [2.4], "Al1–Al(s)": [2.91], "C36–Al(s)": [2.2]}, "own_bonds_Å": {"Al1–C2": 2.04, "C2–C5": 1.54, "C5–C7": 1.53, "C5–C11": 1.53, "Al1–C15": 2.0, "C15–C18": 1.54, "C18–C20": 1.53, "C18–C24": 1.53, "C28–C30": 1.4, "C30–C32": 1.42, "C32–C34": 1.39, "C28–C36": 1.46, "C34–C36": 1.45}, "bader_charge_e": -0.36, "bader_charges_e": {"Al1": 1.97, "C2": -0.69, "C5": 0.08, "C7": 0.02, "C11": 0.02, "C15": -0.66, "C18": 0.08, "C20": 0.02, "C24": 0.02, "C28": -0.22, "C30": -0.07, "C32": -0.05, "C34": -0.15, "C36": -0.44}, "work_function_eV": {"clean": 4.1, "with_it": 3.77}, "d_band_centre_of_the_bonded_atoms_when_clean_eV": -3.42, "largest_move_of_a_slab_atom_Å": 0.35, "wavenumbers_cm-1": "25i 39 46 50 56 58 70 70 87 88 99 120 126 141 176 200 204 221 232 236 239 259 276 317 346 371 376 412 416 559 568 569 604 627 667 714 733 746 792 801 809 816 846 879 888 899 924 927 935 938 964 984 987 997 1040 1047 1051 1056 1094 1135 1140 1155 1166 1179 1187 1227 1276 1288 1289 1297 1314 1342 1344 1359 1361 1362 1372 1386 1389 1423 1427 1430 1433 1441 1445 1447 1449 1453 2746 2774 2867 2884 2886 2915 2915 2921 2931 2939 2975 2976 2978 2984 2987 2987 2991 3003 3035 3063 3085 3111 3140", "structure_Å": "Al1 0.00 0.00 2.10; C2 1.59 -1.19 2.57; H3 2.16 -1.59 1.69; H4 2.32 -0.46 2.98; C5 1.44 -2.36 3.57; H6 0.59 -2.99 3.25; C7 1.16 -1.84 4.98; H8 1.01 -2.67 5.69; H9 0.28 -1.19 5.04; H10 2.02 -1.24 5.34; C11 2.68 -3.25 3.57; H12 2.58 -4.09 4.27; H13 2.86 -3.67 2.56; H14 3.58 -2.67 3.85; C15 -0.29 1.61 3.25; H16 -0.23 1.33 4.32; H17 -1.32 1.94 3.07; C18 0.65 2.81 3.01; H19 0.73 2.99 1.91; C20 0.08 4.10 3.62; H21 -0.03 4.00 4.71; H22 -0.92 4.32 3.20; H23 0.73 4.97 3.41; C24 2.07 2.56 3.52; H25 2.71 3.44 3.34; H26 2.06 2.34 4.60; H27 2.54 1.71 3.01; C28 -4.11 -2.19 2.28; H29 -4.93 -2.89 2.09; C30 -4.23 -0.91 2.83; H31 -5.15 -0.34 2.92; C32 -2.95 -0.52 3.32; H33 -2.74 0.43 3.81; C34 -2.05 -1.55 3.07; H35 -1.05 -1.65 3.49; C36 -2.71 -2.61 2.34; H37 -2.45 -3.66 2.51; Al(s) 0.90 -1.64 -0.13; Cu(s) -1.02 -0.14 -0.06; Al(s) -1.85 -2.51 0.31"}}, "notes": ["Whatever has over nine atoms other than H is in a wider cell than the rest. Each energy is taken against its own cell's clean slab.", "In RPBE the reactant lies above the free molecule at this structure, so that method's rates here mean little.", "No barrier was sought between the gas and its adsorbed state."], "notes_on_the_results": {"doubts": ["Al(CH3CH(CH2)CH3)2(Cp)* has a ring that lies on the slab, and holds its Al by only one carbon, so it's well on the way to splitting."]}, "run_times": ["a search for a fragment's poses with the learned potential PET-MAD (175 atoms): 2,732 s on 16 vCPUs (Intel Xeon).", "a search for a step's saddles with the learned potential PET-MAD (175 atoms): 2,588 s on 16 vCPUs (AMD EPYC).", "rev-vdW-DF2 search for a saddle and its ends in our DFT code, with the learned potential PET-MAD choosing the steps, 2 runs (175 atoms): 1,914 to 7,307 s each on 16 vCPUs (AMD EPYC, Intel Xeon).", "rev-vdW-DF2 relaxation of a slab in our DFT code (138 atoms): 83 s on 16 vCPUs (AMD EPYC).", "rev-vdW-DF2 single point on a slab in our DFT code, with a search for lower electronic states, 2 runs (138 atoms): 58 to 892 s each on 16 vCPUs (AMD EPYC, Intel Xeon).", "r²SCAN+rVV10 single point on a slab in our DFT code, with a search for lower electronic states, 2 runs (138 to 175 atoms): 311 to 784 s each on 16 vCPUs (AMD EPYC, Intel Xeon).", "optB88-vdW single point on a slab in our DFT code, with a search for lower electronic states, 2 runs (138 to 175 atoms): 238 to 442 s each on 16 vCPUs (Intel Xeon).", "RPBE single point on a slab in our DFT code, with a search for lower electronic states, 2 runs (138 to 175 atoms): 83 to 166 s each on 16 vCPUs (AMD EPYC, Intel Xeon).", "searches for saddles and their ends with a learned potential, and not DFT (175 atoms): 14 s on one shared H100.", "a run of our DFT code that needed more memory (175 atoms): 725 s on 16 vCPUs (AMD EPYC).", "rev-vdW-DF2 single point on a slab in our DFT code, with a search for lower electronic states (175 atoms): 328 s on 32 vCPUs (AMD EPYC).", "rev-vdW-DF2 force constants of an adsorbate by finite differences in our DFT code, 7 runs (175 atoms): 1,059 to 3,472 s each on 16 vCPUs (AMD EPYC, Intel Xeon)."]}